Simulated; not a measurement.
{"formula": "Sr3Pt4Ga4", "space_group": "I-43m", "property": "orbital make-up of the electronic states", "method": {"name": "r²SCAN, with Löwdin's projections of the states", "program": "our DFT code", "known_error": "In our tests on 61 crystals, our DFT code and VASP agreed within 0.05 eV on a centre and 1 point on a share nine times in ten, but another choice of orbitals often changes a share by 10 to 60% of itself, and typically moves a centre by 0.1 eV, or by 0.3 for an early metal's d and 0.7 for a metal's p."}, "notes": ["Our DFT code projects the states on free atoms' orbitals, made orthogonal by Löwdin's method, and our own script averages over energy, so counts and shares are approximate.", "A shell's centre is the mean energy of the middle 80% of its filled states, over all its element's atoms, and its marks are the means around their 10% and 90% points. Its count includes its share of the bonds, so a formally empty shell has one too.", "Energies are from the Fermi level, and states are counted down to −12 eV, or −17 for Ga 4s and Ga 4p. A shell may have gaps between its marks, so its centre is a mean and needn't be a level. Weight in a distant band can pull a mark far out, and the centre too.", "Densities of states are of both spins, and are converged to about 5%, except beside narrow peaks and in dips. Those at the Fermi level are averaged over about 0.1 eV, so beside a steep edge they take in its tail.", "The rest of the states lies in shells that aren't named, such as most elements' outer s, or in no orbital, as between the atoms. Most metals' empty p shells aren't projected on, so their neighbours' counts and shares take in part of that weight.", "The empty d shell of Sr is projected on for the shares, and not for the counts.", "The d shell of Sr is wide enough to take in part of the neighbours' states, so its weight at the Fermi level can be too high.", "These states are calculated without spin–orbit coupling, which would split Pt 5d."], "values": {"filled_shells": {"Pt 5d": {"electrons_per_atom": 9.1, "centre_eV": -3.42, "lower_mark_eV": -5.2, "upper_mark_eV": -2.0}, "Ga 4s": {"electrons_per_atom": 1.4, "centre_eV": -6.47, "lower_mark_eV": -8.4, "upper_mark_eV": -1.6}, "Ga 4p": {"electrons_per_atom": 2.5, "centre_eV": -2.73, "lower_mark_eV": -5.5, "upper_mark_eV": -0.3}}, "states_at_the_fermi_level_per_eV_per_atom": 0.31, "mean_states_per_eV_per_atom_in_ranges_from_the_fermi_level": {"−1.5 to 0 eV": 0.46, "−0.3 to 0 eV": 0.52, "0 to 0.3 eV": 0.25, "0 to 1.5 eV": 0.38}, "shares_at_the_fermi_level_percent": {"Ga 4p": 39, "Sr 4d": 22, "Pt 5d": 20, "Ga 4s": 7, "the rest": 12}, "states_at_the_fermi_level_per_eV_per_atom_of_its_element": {"Sr 4d": 0.25, "Pt 5d": 0.17, "Ga 4s": 0.061, "Ga 4p": 0.34}}, "structure": {"cell": {"a": 7.839}, "sites": [["Sr", "6b", 0, 0.5, 0.5], ["Pt", "8c", 0.1357, 0.1357, 0.1357], ["Ga", "8c", 0.3139, 0.3139, 0.3139]], "relaxed_in": "r²SCAN", "starting_structure": "a calculated one from the Alexandria database"}, "ground_state": {"method": "r²SCAN", "program": "our DFT code", "energy_above_hull_meV_per_atom": 22, "magnetic_order": "none"}, "notes_on_the_results": {"notes": ["Within 1.5 eV of the Fermi level the density of states, per eV and atom and averaged over about 0.1 eV, is highest (0.82) at +0.95 eV. It stays above half of that from +0.83 to +1.43 eV. Within 1.5 eV of the Fermi level it is lowest (0.12) at +0.70 eV."]}, "run_times": {"this_property": ["Our DFT code, r²SCAN single point with density of states, 2 runs (11 atoms, 7×7×7 k-mesh, 12×12×12 k-mesh for the density of states): 17 to 34 s each on 16 vCPUs.", "Of these, the runs added for the analysis of the shells (methods run: r²SCAN) used 9.1 vCPU-minutes.", "Of these, the runs added for the analysis of the Fermi level (methods run: r²SCAN) used 4.5 vCPU-minutes.", "A calculation may also rest on runs that weren't added for it."]}}